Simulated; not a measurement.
{"formula": "K2CrPN4", "space_group": "I-4", "property": "magnetic ground state among collinear orders", "method": {"name": "r²SCAN", "program": "dft", "known_error": "On metals of V to Ni other than oxides and halides in our tests, it told rightly whether a magnet has a net moment or is an antiferromagnet in 82 of 96, made strong magnets' net moments 14% too large on average, and gave moments to 13 of 22 that have no magnetic order. Its competing phases and elements may have used any of our builds. Put on one zero, their energies agreed within 0.13 meV per atom in nine of ten, but about one magnetic run in fifty ended in another state."}, "notes": ["The moments are spins alone, and a site's is that within a sphere whose radius is about 0.4 of its atom's shortest bond.", "The polarisation is averaged over about 0.1 eV.", "r²SCAN can give a metal moments that are too large, or that the real one lacks, and can choose the wrong order."], "caution": "Some of these results are doubtful; see the notes after them.", "structure": {"cell": {"a": 5.435, "c": 7.714}, "sites": [["K", "2a", 0, 0, 0], ["K", "2c", 0, 0.5, 0.25], ["Cr", "2b", 0, 0, 0.5], ["P", "2d", 0, 0.5, 0.75], ["N", "8g", 0.0627, 0.2609, 0.6307]], "relaxed_in": "r²SCAN", "starting_structure": "a calculated one from the Open Quantum Materials Database"}, "values": {"magnetic_order": "ferromagnetic", "kind_of_order_is_decided_in_this_method": true, "net_moment_μB_per_formula_unit": 1.0, "magnetisation_T": 0.1, "site_moments_μB": {"Cr": 0.97, "N": -0.06}, "spin_polarisation_at_fermi_level_percent": 100, "whole_band_gap_of_the_insulating_spin_eV": 1.97, "list_of_orders": [{"order": "parallel spins", "energy_meV_per_magnetic_atom": 0}, {"order": "spins opposed in 1/4 of the Cr–Cr pairs at 5.44 Å", "energy_meV_per_magnetic_atom": 52}, {"order": "spins opposed in half of the Cr–Cr pairs at 5.44 Å", "energy_meV_per_magnetic_atom": 88}, {"order": "spins opposed in 2/3 of the Cr–Cr pairs at 5.44 Å", "energy_meV_per_magnetic_atom": 100}]}, "ground_state": {"method": "r²SCAN", "program": "dft", "energy_above_hull_meV_per_atom": 31}, "notes_on_the_results": {"notes": ["By their coarse meshes of k-points, the list's energies can be several meV off.", "This is the lowest state found from ten collinear starts. The list's distances and energies, per Cr, are from rougher runs with fewer k-points, on the structure relaxed from parallel spins. With the two compared states relaxed and with the full k-points, the best other state of short period (spins opposed in half of the pairs at 5.44 Å) lies 57 meV per Cr higher. An order that turns over less often, as with two layers up and two down, or unevenly, as with one spin in four, lies closer to parallel spins, at +38 meV per Cr with the full k-points, but isn't counted as the best other state. The list leaves out further states, from +118 up.", "The best other state, which lay at +88 meV per Cr in the rougher runs, has relaxed into a structure that differs from the ground state's by a strain of up to 1.4% and shifts of up to 0.32 Å. A start with parallel spins that is relaxed from there reaches no clearly lower form.", "The Cr ions lie on a symmetry axis and, by a rough count from the net moment, may have their d level partly filled, and no run started from a Jahn–Teller distortion that alternates from ion to ion. So r²SCAN could have missed a gap that needs such a distortion, or an order of the orbitals or charges.", "It is a half-metal, with its gap in the minority spin.", "The ground state's bands, in r²SCAN, touch or overlap only slightly, and that functional can close a real gap."]}}